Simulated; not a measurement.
{"formula": "Na3TaF8", "space_group": "C2/c", "property": "Seebeck coefficient against doping and temperature", "of": {"carriers": "holes"}, "method": {"name": "Boltzmann equation at a constant relaxation time, on HSE06's bands with spin–orbit coupling, as our own script fitted them to its levels and r²SCAN's", "program": "The DFT code and BoltzTraP2 26.3.1", "known_error": "In our only tests with gaps over 1 eV in r²SCAN, on three oxides and TiCoSb, whose gaps reach 2.2 eV, it fell short of all 14 measured coefficients, typically by a third. Our checks add no k-points between the lines that a note describes, so a value can occasionally be off by several times what they show, above all where many bands cross near an edge, as in a supercell."}, "notes": ["Each mass is that of one parabolic band with as many holes and the same conductivity or Seebeck coefficient.", "The values without an axis are for grains of all orientations side by side. In so low a symmetry the axes are the conductivity's principal ones, which are found anew at each doping and temperature.", "While one sign of carrier conducts, the coefficient depends on how the relaxation time changes with energy, and not on its length. The second set of values has scattering in proportion to the density of states, which in doped crystals missed measurements by more, nearly always falling short, and sometimes had the wrong sign.", "Doping only moves the Fermi level in the static crystal's bands, which is crude at 10²¹ per cm³. Phonon drag and polarons are left out, and whether the crystal can be so doped or so heated isn't calculated.", "The remaining notes are on the crystal's structure and ground state.", "The gap of a halide in r²SCAN is typically 25 to 35% too narrow, by our tests."], "caution": "Some of these results are doubtful; see the notes after them.", "structure": {"cell": {"a": 11.506, "b": 5.336, "c": 11.084, "beta": 120.81}, "sites": [["Na", "4c", 0.25, 0.25, 0], ["Na", "8f", 0.1352, 0.2421, 0.6008], ["Ta", "4e", 0, 0.3164, 0.25], ["F", "8f", 0.0575, 0.4614, 0.9174], ["F", "8f", 0.062, 0.1276, 0.1387], ["F", "8f", 0.1563, 0.1102, 0.3909], ["F", "8f", 0.1676, 0.487, 0.7858]], "relaxed_in": "r²SCAN", "starting_structure": "a measured one from the Crystallography Open Database"}, "values": {"net_doping_per_cm3": [1e+18, 1e+19, 1e+20, 1e+21], "seebeck_coefficient_microvolt_per_K": {"300 K": [796, 598, 399, 201], "600 K": [832, 634, 435, 234], "900 K": [856, 658, 459, 259]}, "seebeck_coefficient_with_scattering_by_density_of_states_microvolt_per_K": {"300 K": [775, 576, 379, 188], "600 K": [837, 638, 440, 242], "900 K": [865, 666, 468, 269]}, "seebeck_coefficient_by_axis_microvolt_per_K": {"best conducting": {"300 K": [790, 592, 393, 195], "600 K": [825, 627, 428, 227], "900 K": [847, 648, 450, 249]}, "second": {"300 K": [827, 629, 430, 231], "600 K": [849, 651, 452, 250], "900 K": [869, 671, 472, 272]}, "third": {"300 K": [775, 576, 378, 179], "600 K": [830, 632, 434, 235], "900 K": [872, 674, 475, 278]}}, "conductivity_over_relaxation_time_1e18_per_ohm_m_s": {"300 K": [0.0013, 0.013, 0.13, 1.2], "600 K": [0.00081, 0.0081, 0.08, 0.75], "900 K": [0.00058, 0.0058, 0.057, 0.55]}, "conductivity_over_relaxation_time_by_axis_1e18_per_ohm_m_s": {"best conducting": {"300 K": [0.0026, 0.026, 0.26, 2.3], "600 K": [0.0015, 0.015, 0.15, 1.4], "900 K": [0.001, 0.01, 0.1, 0.96]}, "second": {"300 K": [0.00088, 0.0088, 0.088, 0.85], "600 K": [0.00064, 0.0064, 0.064, 0.61], "900 K": [0.00049, 0.0049, 0.049, 0.47]}, "third": {"300 K": [0.00055, 0.0055, 0.055, 0.48], "600 K": [0.0003, 0.003, 0.03, 0.27], "900 K": [0.00022, 0.0022, 0.022, 0.21]}}, "fermi_level_below_the_valence_band_top_eV": {"300 K": [-0.19, -0.13, -0.07, -0.01], "600 K": [-0.43, -0.31, -0.19, -0.07], "900 K": [-0.68, -0.5, -0.32, -0.14]}, "conductivity_mass_in_electron_masses": {"300 K": [21, 21, 21, 23], "600 K": [35, 35, 35, 37], "900 K": [49, 49, 49, 52]}, "seebeck_mass_in_electron_masses": {"300 K": [10, 10, 10, 9.7], "600 K": [6.9, 6.9, 6.8, 6.4], "900 K": [5.5, 5.5, 5.5, 5.3]}, "highest_power_factor_over_relaxation_time_1e10_W_per_m_K2_s": {"300 K": 4.9, "600 K": 4.1, "900 K": 3.7}, "doping_at_that_power_factor_per_cm3": {"300 K": 1e+21, "600 K": 1e+21, "900 K": 1e+21}, "seebeck_coefficient_at_that_power_factor_microvolt_per_K": {"300 K": 201, "600 K": 234, "900 K": 259}, "gap_of_these_bands_eV": 7.24}, "ground_state": {"method": "r²SCAN", "program": "dft", "energy_above_hull_meV_per_atom": 0, "magnetic_order": "none"}, "notes_on_the_results": {"notes": ["The holes are so heavy that they may hop rather than move in bands, which the calculation assumes.", "The bands are r²SCAN's, corrected by a fit to HSE06's own levels at 36 k-points. Near the edges the fit misses a point that is left out of it by about 3 meV, on average.", "The bands have a gap of 7.24 eV, against a gap of 5.64 eV in r²SCAN with spin–orbit coupling.", "Within 0.3 eV of their top, the valence bands have maxima at Γ (one valley), at the zone-boundary point k = (1, 0, 0) (one valley, 0.05 eV lower), at the zone-boundary point k = (1, 0, 0) (one valley, 0.19 eV lower) and at the zone-boundary point k = (1, 0, −0.5) (one valley, 0.20 eV lower). Here k is in the reciprocal axes of the conventional cell. Valleys with a barrier of under 15 meV between them count as one. Where two bands cross, the interpolation can make the crossing look like a valley.", "The sums count the calculated bands' states within 1.2 eV of the band edges, with BoltzTraP2's limit on the Fermi function's argument (fd._FD_XMAX) set to 60. For the second set, our script finds the mean squared velocity at each energy in bins of 0.005 meV, on up to eight randomly shifted k-meshes.", "BoltzTraP2 interpolated the bands from 638 k-points that symmetry leaves distinct, and misses further points near the edges by about 1 meV. The crystal's lattice planes lie up to 9.5 Å apart, so each k-point near a band edge was put on a line of 16 across the zone, at right angles to those planes. As a check, the sums were repeated with lines of half as many, and with a Fourier series that is smoother from one line to the next, each time with other random shifts. That changes the given tables of Seebeck coefficients and conductivities by 3% or less, with a coefficient's size taken as at least 86 μV/K and at most 500.", "The highest power factor is sought among the dopings of 10¹⁷ to 10²¹ per cm³ that give the coefficient the carriers' own sign, and leave the Fermi level within 0.5 eV of the gap. At 300, 600 and 900 K it is still rising at one of those limits.", "The remaining notes are on the crystal's structure and ground state.", "Learned potentials relaxed some other structures of this formula and put them higher, and DFT didn't calculate them, so one may still be lower."]}, "run_times": {"this_property": ["r²SCAN+SOC single point with band energies, 3 runs (24 atoms, 50 k-points): from 19 s (bands at 6 k-points) to 32 s (bands at 46 k-points) on 16 vCPUs (AMD EPYC), summing to 82 s.", "Gaussian-process model of a hybrid's correction to the bands, 3 runs: 1 to 2 s each on 4 vCPUs (AMD EPYC), summing to 5 s.", "HSE06+SOC single point with band energies, 3 runs (24 atoms, 12 k-points, light settings): from 48 s (bands at 9 k-points) to 80 s (bands at 12 k-points) on 32 vCPUs (AMD EPYC), summing to 3.2 min.", "r²SCAN+SOC single point with band energies, 8 runs (24 atoms, 50 k-points): from 35 s to 2.0 min (both of those: bands at 75 k-points) on 16 vCPUs (Intel Xeon), summing to 9.7 min.", "BoltzTraP2, band interpolation and Boltzmann transport, 3 runs (24 atoms, 20 bands): from 49 s (326 irreducible k-points) to 57 s (638 irreducible k-points) on 4 vCPUs (Intel Xeon), summing to 2.7 min.", "BoltzTraP2, band interpolation and search for valleys (24 atoms, 20 bands, 46 irreducible k-points): 3 s on 4 vCPUs (Intel Xeon).", "Together these used 4.9 vCPU-hours."]}}